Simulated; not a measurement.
{"formula": "ScPt3", "space_group": "P6_3/mmc", "property": "electric field gradients and quadrupole couplings", "method": {"name": "r²SCAN", "program": "dft", "known_error": "These runs use's own PAW data, which differ from the ground state's."}, "notes": ["The gradients are for atoms at rest. Vzz is the tensor's principal value of largest size. A coupling is the size of eQVzz/h, for the isotope's tabulated quadrupole moment Q (Stone, IAEA, INDC(NDS)-0833, 2021). A site's number counts its element's sites in the structure's order.", "Spin–orbit coupling is left out, which can move the gradients at and beside Pt. In our tests it moved some heavy elements' by next to nothing, and Bi's in Bi₂Se₃ by over half."], "caution": "Some of these results are doubtful; see the notes after them.", "structure": {"cell": {"a": 5.618, "c": 9.253}, "sites": [["Sc", "2a", 0, 0, 0], ["Sc", "2c", "1/3", "2/3", 0.25], ["Pt", "6g", 0.5, 0, 0], ["Pt", "6h", 0.8291, 0.6582, 0.25]], "relaxed_in": "r²SCAN", "starting_structure": "a calculated one from the Alexandria database"}, "values": {"sites": {"Sc1": {"Vzz_1e21_V_per_m2": -0.73, "asymmetry": 0.0, "isotope": "45Sc", "quadrupole_coupling_size_MHz": 3.9, "highest_NQR_line_MHz": 0.835}, "Sc2": {"Vzz_1e21_V_per_m2": 0.06, "asymmetry": 0.0, "isotope": "45Sc", "quadrupole_coupling_size_MHz": 0.308, "highest_NQR_line_MHz": 0.066}, "Pt1": {"Vzz_1e21_V_per_m2": -11.2, "asymmetry": 0.64, "Vzz_axis": "at 40° to its shortest bond (to Pt)"}, "Pt2": {"Vzz_1e21_V_per_m2": 8.17, "asymmetry": 0.53, "Vzz_axis": "at right angles to c (towards a neighbouring Sc)"}}}, "ground_state": {"method": "r²SCAN", "program": "dft", "energy_above_hull_meV_per_atom": 35, "magnetic_order": "none"}, "notes_on_the_results": {"notes": ["By Löwdin's projections in the DFT code, Pt1's d orbitals hold 8.98 electrons, and dxy + dx²−y² − (dxz + dyz)/2 − dz² is +0.06, with z along the axis of Vzz; Pt2's d orbitals hold 8.97 electrons, and dxy + dx²−y² − (dxz + dyz)/2 − dz² is −0.02, with z along the axis of Vzz. These counts move charge from anions to cations, so they compare only between sites with like neighbours, and to about 0.03 electron. A positive imbalance makes Vzz more positive, but uneven p orbitals, which aren't counted, often outweigh it.", "The gradient at Pt1 and Pt2 is what is left of large parts that cancel.", "At Sc1 and Sc2, a coarser mesh of k-points may change the gradient by up to a quarter, or by 0.04 × 10²¹ V/m² where it is small.", "We haven't compared a gradient at Pt1 and Pt2 with measurement, so the known error doesn't cover it.", "The remaining notes are on the crystal's structure and ground state.", "The crystal lies 35 meV per atom above another structure of this formula, a measured one (COD 1523300) in space group Pm-3m."]}, "run_times": {"this_property": ["r²SCAN single point with electric field gradients (16 atoms, 1,008 k-points): 61 s on 4 vCPUs (Intel Xeon).", "r²SCAN single point with electric field gradients on a coarser k-mesh as a check (16 atoms, 486 k-points): 33 s on 4 vCPUs (Intel Xeon).", "r²SCAN single point (16 atoms, 486 k-points): 79 s on 4 vCPUs (Intel Xeon).", "Together these used 12 vCPU-minutes."]}}